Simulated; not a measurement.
{"formula": "MgCdSe2", "space_group": "R3m", "property": "point defect", "of": {"defect": "Cd on Mg's site"}, "method": {"name": "DD-RSH-CAM supercell at one k-point, with the atoms held where r²SCAN+rVV10 left them after a search in PBEsol, and corrected for its size", "program": "VASP 6.6.1, with our DFT code for the band gap and the permittivities, and pydefect 0.10.1 for the correction"}, "notes": ["Charges from +2 to −2 were calculated, in a supercell of 48 atoms whose images lie 11.3 Å apart. There, at one mean-value k-point, away from Γ, VASP relaxed 17 defect structures with PBEsol, and then, with r²SCAN+rVV10, the best at each charge that the defect held. A relaxation stops, often at its first step in the second functional, once it is predicted to gain under 4 meV more in the first or 8 meV in the second, and that gain is counted. One that runs out of steps may have up to 50 meV left. The size correction (after Kumagai and Oba) uses a static permittivity of 7.9 to 8.1 by axis.", "An electron that might trap itself beside it wasn't sought. Only the nearest neighbours are listed, so longer bonds may be left out.", "The remaining notes are on the crystal's structure and ground state.", "The gap in r²SCAN+rVV10 is typically 20 to 30% too narrow, by our tests."], "caution": "Some of these results are doubtful; see the notes after them.", "structure": {"cell": {"a": 4.256, "c": 20.802}, "sites": [["Mg", "3a", 0, 0, 0], ["Cd", "3a", 0, 0, 0.4979], ["Se", "3a", 0, 0, 0.3709], ["Se", "3a", 0, 0, 0.8768]], "relaxed_in": "r²SCAN+rVV10", "starting_structure": "a calculated one from the Alexandria database"}, "values": {"host_band_gap_eV": 3.02, "stable_charges": [0], "transition_levels": []}, "ground_state": {"method": "r²SCAN+rVV10", "program": "our DFT code", "energy_above_hull_meV_per_atom": 15, "magnetic_order": "none"}, "notes_on_the_results": {"notes": ["VASP then ran DD-RSH-CAM on two of the defect's structures and on the perfect cell, with the atoms held. Those are the states that were stable in r²SCAN or might become so, and the hybrid hasn't tested any other charge. The valence-band top is the perfect cell's highest level, moved by r²SCAN's step from its k-point to the true top, and the gap of 3.0 eV is DD-RSH-CAM's by our DFT code. DD-RSH-CAM's share of exact exchange falls from 100% at short range to 19% at long range, which is the inverse of the crystal's electronic permittivity, and is half way between at 0.4 Å.", "The defect is neutral at every Fermi level, with no level found in the gap. No positive state was found to be stable in the gap (though the crossing (+2/0) lies only 0.05 eV inside the valence band). No negative state was found to be stable in the gap.", "Counting from the valence-band top, the study from r²SCAN+rVV10's energies, in HSE06's gap of 2.3 eV, has no level in the gap.", "At a charge of 0, it has 4 Se at 2.66 Å, where Mg had 4 Se at 2.57 Å.", "Another form of this crystal is 1 meV per atom lower, so this one may be unstable to a distortion that this supercell can't hold."], "on_the_method": {"known_error": "This sort of defect wasn't checked systematically, but donors' levels deeper than 0.1 eV were 0.4 eV from measured ones on average, and anion vacancies' 0.2 eV."}}, "run_times": {"this_property": ["Our DFT code, r²SCAN DFPT permittivity and Born charges with their ground state (4 atoms, 196 k-points, further k-points of its own for the field's response): 46 s on 4 vCPUs (AMD EPYC).", "Our DFT code, RPA@r²SCAN dielectric matrix at one q-point with its ground state (4 atoms, 4 k-points, 976 empty bands, 150 eV screening cutoff): 4 s on 16 vCPUs (AMD EPYC).", "Our DFT code, DD-RSH-CAM single point (4 atoms, 108 k-points): 14 s on 16 vCPUs (Intel Xeon).", "Our DFT code, r²SCAN single point, 2 runs (4 atoms): 6 s (108 k-points) and 9 s (392 k-points) on 4 vCPUs (AMD EPYC).", "Our DFT code, r²SCAN single point with band energies, 3 runs (4 atoms): from 6 s (108 k-points, bands at 3 k-points) to 9 s (108 k-points, bands at 68 k-points) on 4 vCPUs, summing to 21 s.", "Our DFT code, HSE06 single point (4 atoms, 108 k-points): 11 s on 16 vCPUs (Intel Xeon).", "Our DFT code, r²SCAN DFPT Γ-point phonons, permittivity and Born charges with their ground state (4 atoms, 196 k-points, further k-points of its own for the field's response): 69 s on 4 vCPUs (Intel Xeon).", "pydefect, finite-size charge corrections, 15 runs: 1 to 3 s each on 4 vCPUs, summing to 26 s.", "Its runs, timed or not, include those on the perfect crystal, and the semilocal search for the defect's structures."]}}